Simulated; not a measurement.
{"formula": "Cd3Zn2TeSe4", "space_group": "Imm2", "property": "Raman spectrum", "method": {"name": "harmonic modes at Γ, from force constants by displacements in r²SCAN+rVV10, and Born charges and Raman tensors by perturbation theory in r²SCAN, with Placzek's formula for a powder's areas at 532 nm and 300 K, off resonance", "program": "The DFT code, with our own scripts for the modes, their symmetries and their areas", "known_error": "In our tests on 40 insulators, half of 110 measured Raman lines were met within 1.4%, and nine in ten within 7%; the line of largest area was the one that is measured strongest in 8 of 10 crystals (whose spectra we took from memory), and no efficiency was set against a measured one."}, "notes": ["Strongest means of largest area. Widths aren't calculated, and a narrow line may stand taller.", "Only a few kinds of bond are examined in naming a mode's motion, so it may also stretch others.", "Stability away from Γ wasn't calculated.", "The values leave out spin–orbit coupling.", "The remaining notes are on the crystal's structure and ground state.", "Without spin–orbit coupling, a narrow gap in r²SCAN+rVV10 of a compound of Sb, Te, Hg or Tl can be too wide as well as too narrow."], "caution": "Some of these results are doubtful; see the notes after them.", "values": {"lines_allowed_by_symmetry": 27, "strongest_line_cm-1": 106, "strongest_line_percent_of_area": 45, "strongest_line_efficiency_1e-9_per_cm_per_sr": 410, "total_efficiency_1e-9_per_cm_per_sr": 910, "lines": [{"frequency_cm-1": 29, "symmetry": "B1", "area_percent_of_strongest": null, "kinetic_energy_and_motion": "Cd 52%, Te 34%"}, {"frequency_cm-1": 35, "symmetry": "A2", "area_percent_of_strongest": null, "kinetic_energy_and_motion": "Cd 64%, Se 34%"}, {"frequency_cm-1": 45, "symmetry": "B1", "area_percent_of_strongest": null, "kinetic_energy_and_motion": "Se 40%, Zn 30%, Cd 30%"}, {"frequency_cm-1": 47, "symmetry": "B2", "area_percent_of_strongest": null, "kinetic_energy_and_motion": "Cd 69%, Se 18%"}, {"frequency_cm-1": 52, "symmetry": "A1", "area_percent_of_strongest": 14, "kinetic_energy_and_motion": "Cd 47%, Te 19%, Se 19%"}, {"frequency_cm-1": 63, "symmetry": "A2", "area_percent_of_strongest": "<1", "kinetic_energy_and_motion": "Zn 61%, Se 36%"}, {"frequency_cm-1": 66, "symmetry": "B2", "area_percent_of_strongest": 1, "kinetic_energy_and_motion": "Cd 48%, Se 29%, Zn 20%"}, {"frequency_cm-1": 76, "symmetry": "A1", "area_percent_of_strongest": 6, "kinetic_energy_and_motion": "Zn 45%, Se 32%, Cd 23%"}, {"frequency_cm-1": 106, "symmetry": "B2", "area_percent_of_strongest": 12, "kinetic_energy_and_motion": "Se 35%, Cd 32%, Zn 22%"}, {"frequency_cm-1": 106, "symmetry": "A1", "area_percent_of_strongest": 100, "kinetic_energy_and_motion": "Cd 50%, Se 30%, Zn 18%"}, {"frequency_cm-1": 135, "symmetry": "A1", "area_percent_of_strongest": 11, "kinetic_energy_and_motion": "Cd 61%, Zn 17%"}, {"frequency_cm-1": 149, "symmetry": "B1", "area_percent_of_strongest": 1, "kinetic_energy_and_motion": "Te 50%, Cd 49%"}, {"frequency_cm-1": 151, "symmetry": "A1", "area_percent_of_strongest": 9, "kinetic_energy_and_motion": "Te 50%, Cd 29%"}, {"frequency_cm-1": 158, "symmetry": "B2", "area_percent_of_strongest": 4, "kinetic_energy_and_motion": "Te 54%, Cd 36%"}, {"frequency_cm-1": 165, "symmetry": "B2", "area_percent_of_strongest": 1, "kinetic_energy_and_motion": "Zn 50%, Cd 28%, Se 20%"}, {"frequency_cm-1": 167, "symmetry": "A1", "area_percent_of_strongest": 18, "kinetic_energy_and_motion": "Se 79%, Cd 17%"}, {"frequency_cm-1": 175, "symmetry": "A2", "area_percent_of_strongest": "<1", "kinetic_energy_and_motion": "Se 64%, Cd 30%"}, {"frequency_cm-1": 177, "symmetry": "B1", "area_percent_of_strongest": 4, "kinetic_energy_and_motion": "Se 61%, Cd 30%"}, {"frequency_cm-1": 184, "symmetry": "A1", "area_percent_of_strongest": 2, "kinetic_energy_and_motion": "Se 58%, Cd 28%"}, {"frequency_cm-1": 184, "symmetry": "B2", "area_percent_of_strongest": "<1", "kinetic_energy_and_motion": "Se 78%, Cd 18%"}, {"frequency_cm-1": 185, "symmetry": "B1", "area_percent_of_strongest": 2, "kinetic_energy_and_motion": "Se 54%, Zn 43%; stretches Zn–Se"}, {"frequency_cm-1": 188, "symmetry": "B2", "area_percent_of_strongest": 3, "kinetic_energy_and_motion": "Se 65%, Cd 22%"}, {"frequency_cm-1": 189, "symmetry": "A2", "area_percent_of_strongest": "<1", "kinetic_energy_and_motion": "Se 65%, Zn 32%; stretches Zn–Se"}, {"frequency_cm-1": 203, "symmetry": "B2", "area_percent_of_strongest": 3, "kinetic_energy_and_motion": "Se 48%, Zn 47%; stretches Zn–Se"}, {"frequency_cm-1": 204, "symmetry": "A1", "area_percent_of_strongest": 6, "kinetic_energy_and_motion": "Se 66%, Zn 30%; stretches Zn–Se"}, {"frequency_cm-1": 211, "symmetry": "B2", "area_percent_of_strongest": 4, "kinetic_energy_and_motion": "Se 63%, Zn 29%; stretches Zn–Se"}, {"frequency_cm-1": 220, "symmetry": "A1", "area_percent_of_strongest": 18, "kinetic_energy_and_motion": "Se 56%, Zn 40%; stretches Zn–Se"}], "optical_modes_by_where_symmetry_allows_them": {"Raman": "4A2", "Raman and infrared": "9A1 + 5B1 + 9B2"}, "mean_electronic_permittivity": 6.86}, "structure": {"cell": {"a": 4.215, "b": 21.477, "c": 5.929}, "sites": [["Cd", "2a", 0, 0, 0], ["Cd", "4d", 0, 0.3863, 0.0332], ["Zn", "4d", 0, 0.2042, 0.0311], ["Te", "2b", 0, 0.5, 0.804], ["Se", "4d", 0, 0.1101, 0.8001], ["Se", "4d", 0, 0.2904, 0.7558]], "relaxed_in": "r²SCAN+rVV10", "starting_structure": "a calculated one, made by putting other elements into a structure from the Materials Project or the Crystallography Open Database and relaxing it with the learned potential PET-OMat"}, "ground_state": {"method": "r²SCAN+rVV10", "program": "dft", "energy_above_hull_meV_per_atom": 29, "magnetic_order": "none"}, "notes_on_the_results": {"notes": ["Its lines under 50 cm⁻¹ aren't counted among the strongest, in the shares or in the efficiencies. They lie close to the laser's own line, and their areas go nearly as the inverse square of an unsure frequency. As calculated, and in percent of the strongest line above 50 cm⁻¹, those areas are under 1 at 29, 3 at 35, 18 at 45 and 8 at 47 cm⁻¹.", "In the vibration at 106 cm⁻¹, with the largest move of an atom taken as 0.1 Å, the first-order changes of length include 0.00 to +0.05 Å for Zn–Se (2.44 to 2.50 Å long, and changing most at 2.47), −0.03 to +0.01 Å for Cd–Se (2.64 Å long) and −0.08 Å for Cd–Te (2.77 to 2.79 Å long).", "For the three strongest lines above 50 cm⁻¹, the sites with at least 15% of the kinetic energy are: Cd2 (34%), Se1 (24%), Zn (18%) and Cd1 (16%) in the A1 line at 106 cm⁻¹; Se1 (52%) and Zn (40%) in the A1 line at 220 cm⁻¹; Se1 (60%) and Se2 (20%) in the A1 line at 167 cm⁻¹. An element's sites are numbered in the structure's order.", "With a least direct gap of only 0.83 eV in r²SCAN+rVV10, the Raman strengths are rough, and in our test a gap of 1.2 eV gave ZnO the wrong strongest line. They grow fast as a gap narrows, so any error in the gap shows in them, and a laser of 2.33 eV that is near the real gap, or above it, gives other strengths, by resonance.", "Polar modes are given at their transverse frequencies, with only the Raman area that is scattered within about 15 cm⁻¹ of those. Their longitudinal and oblique waves scatter at other frequencies, up to 230 cm⁻¹, and are left out of the lines, the total and the shares."]}, "run_times": {"this_property": ["r²SCAN+rVV10 finite-difference Γ-point phonons with their ground state (10 atoms, 80 k-points): 1.9 min on 16 vCPUs (AMD EPYC).", "r²SCAN DFPT permittivity and Born charges with their ground state (10 atoms, 80 k-points, further k-points of its own for the field's response): 2.6 min on 4 vCPUs (Intel Xeon 6975P-C).", "r²SCAN DFPT Raman tensors and χ⁽²⁾ with their ground state (10 atoms, 48 k-points, 384-point k-mesh for the density and further k-points of its own for the field's response): 11 min on 16 vCPUs (AMD EPYC).", "Together these used 3.7 vCPU-hours."]}}